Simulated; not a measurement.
{"formula": "C3HI2NS", "space_group": "P2_1/c", "property": "orbital make-up of the electronic states", "method": {"name": "r²SCAN+rVV10, with Löwdin's projections of the states", "program": "our DFT code", "known_error": "In our tests on 61 crystals, our DFT code and VASP agreed within 0.05 eV on a centre and 1 point on a share nine times in ten, but another choice of orbitals often changes a share by 10 to 60% of itself, and typically moves a centre by 0.1 eV, or by 0.3 for an early metal's d and 0.7 for a metal's p."}, "notes": ["Our DFT code projects the states on free atoms' orbitals, made orthogonal by Löwdin's method, and our own script averages over energy, so counts and shares are approximate.", "A shell's centre is the mean energy of the middle 80% of its filled states, over all its element's atoms, and its marks are the means around their 10% and 90% points. Its count includes its share of the bonds, so a formally empty shell has one too.", "What a shell has below the lowest energy that is counted, as in the 2s bands of N, O and F, is left out, so its count can be short.", "Energies are from the valence-band top, and states are counted down to −12 eV. A shell may have gaps between its marks, so its centre is a mean and needn't be a level. Weight in a distant band can pull a mark far out, and the centre too.", "The shares of the highest filled and the lowest empty state are means over any states that are degenerate with them. Those within 0.3 eV can differ, since a flatter band nearby can outweigh that state.", "The rest of the states lies in shells that aren't named, such as most elements' outer s, or in no orbital, as between the atoms.", "These states are calculated without spin–orbit coupling, which would split I 5p.", "The remaining notes are on the crystal's structure and ground state.", "In a crystal of molecules, the gap in r²SCAN+rVV10 was typically 35 to 45% narrower than by G₀W₀ in our tests."], "values": {"filled_shells": {"C 2p": {"electrons_per_atom": 2.5, "centre_eV": -4.88, "lower_mark_eV": -9.2, "upper_mark_eV": -0.9}, "H 1s": {"electrons_per_atom": 0.6, "centre_eV": -6.31, "lower_mark_eV": -9.1, "upper_mark_eV": -4.2}, "N 2p": {"electrons_per_atom": 3.4, "centre_eV": -4.11, "lower_mark_eV": -9.0, "upper_mark_eV": -1.5}, "S 3p": {"electrons_per_atom": 3.7, "centre_eV": -3.94, "lower_mark_eV": -8.5, "upper_mark_eV": -1.4}, "I 5p": {"electrons_per_atom": 4.8, "centre_eV": -2.06, "lower_mark_eV": -5.1, "upper_mark_eV": -0.6}}, "shares_within_0.3_eV_of_the_valence_band_top_percent": {"I 5p": 49, "C 2p": 44, "S 3p": 3, "N 2p": 3, "the rest": 1}, "shares_within_0.3_eV_of_the_conduction_band_bottom_percent": {"C 2p": 32, "I 5p": 25, "S 3p": 12, "N 2p": 6, "H 1s": 1, "the rest": 24}, "shares_of_the_highest_filled_state_percent": {"I 5p": 48, "C 2p": 44, "S 3p": 5, "N 2p": 2, "the rest": 1}, "shares_of_the_lowest_empty_state_percent": {"I 5p": 35, "C 2p": 27, "S 3p": 7, "N 2p": 5, "H 1s": 1, "the rest": 25}}, "structure": {"cell": {"a": 7.27, "b": 13.461, "c": 7.842, "beta": 117.65}, "sites": [["C", "4e", 0.0781, 0.1723, 0.3337], ["C", "4e", 0.153, 0.0836, 0.307], ["C", "4e", 0.3662, 0.2277, 0.3409], ["H", "4e", 0.0666, 0.682, 0.1607], ["N", "4e", 0.1995, 0.2467, 0.8519], ["S", "4e", 0.3867, 0.1027, 0.3059], ["I", "4e", 0.0043, 0.5534, 0.7493], ["I", "4e", 0.4042, 0.674, 0.6364]], "relaxed_in": "r²SCAN+rVV10", "starting_structure": "a measured one from the Crystallography Open Database"}, "ground_state": {"method": "r²SCAN+rVV10", "program": "our DFT code", "energy_above_hull_meV_per_atom": 386, "magnetic_order": "none"}, "run_times": {"this_property": ["Our DFT code, r²SCAN+rVV10 single point with density of states (32 atoms, 48 k-points, 360-point k-mesh for the density of states): 3.3 min on 16 vCPUs (Intel Xeon)."]}}